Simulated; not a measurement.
{"material": "amorphous In₃₅Sn₃₄Zn₃₁ oxide", "family": "amorphous oxide semiconductors", "design": {"base": "In", "second": "Sn", "second_percent": 34, "third": "Zn", "third_percent": 31, "fourth": null, "fourth_percent": 0}, "nominal_atomic_percent": {"In": 13.92, "O": 60.24, "Sn": 13.52, "Zn": 12.33}, "method": "One cell of this glass, which learned potentials quenched from the melt and DFT then relaxed. One cell's values scatter about the glass's. Springs kept the hot anions from pairing. So fast a quench leaves more disorder than a real glass has, and the composition may really crystallise or unmix. VASP then calculated the cells in r²SCAN+rVV10 at one k-point, without spin. A cell counts as relaxed if no force is over 0.15 eV/Å. A learned potential proposes how the ions follow a strain or a field, and directions in which it slides are pinned. That can leave one cell's modulus a fifth too high. The moduli are Voigt's averages, an upper bound. Neighbours are counted within 1.32 times the cation's usual distance to its three nearest anions, and their means are over the cations. The mean bond length averages each kind of bond's median. The formation energy is from the elements' crystals and molecules, whose runs had their own cutoff and k-meshes, with no correction. The electrons' responses are plain r²SCAN's. ε∞ is from our DFT code, by perturbation theory on a 3×3×3 mesh, with the cells as VASP had relaxed them. The ions' part of κ is VASP's, with Born charges from a finite field at one k-point. The spectrum is VASP's, of independent electrons on a 3×3×3 mesh, with the empty bands raised by HSE06's shift. Tauc's line is fitted where α is 30,000 to 200,000 per cm, and no gap is given where it ends well below the cells' lowest transitions. The index is at 633 nm, from our DFT code's ε∞, with that spectrum's dispersion.", "check_against_measurements": {"summary": "Against measurements on dense films and bulk glasses of oxides and oxynitrides, this method's mean error, and its root-mean-square error in a change, were: density 1% low and 5% (45 cases); Young's modulus 18% low and 21% (29 cases); index 1% high and 3% (34 cases); dielectric constant κ 3% low and 37% (76 cases); Tauc gap 13% low and 23% (31 cases, and 1 with no value). Over amorphous materials of all sorts, they were 1% high and 2% for 50 bond lengths, and 1% high and 13% for 53 coordination numbers. No formation energy or thermal conductivity was compared. Those cases had ε∞ from VASP's finite field at one k-point, so the index and κ with our DFT code's ε∞ haven't been compared with measurements.", "properties": {"density": {"bar": "met", "least_change_taken_as_resolved": "12%"}, "Young's modulus": {"bar": "missed, with an error in a change of 21% (23% among films), against a bar of 11% and 64% for predicting no change", "least_change_taken_as_resolved": "26%"}, "refractive index": {"bar": "missed, with an error in a change of 4.1% among films, against a bar of 3.5% and 19% for predicting no change", "least_change_taken_as_resolved": "7%"}, "dielectric constant κ": {"bar": "missed, with an error in a change of 37% (45% among films), against a bar of 15% and 90% for predicting no change", "least_change_taken_as_resolved": "57%"}, "mean bond length": {"bar": "missed, with an error in a change of 2.7% among films, against a bar of 2% and 22% for predicting no change", "least_change_taken_as_resolved": "4%"}, "mean coordination number": {"bar": "missed, with an error in a change of 13% (15% among films), against a bar of 10% and 69% for predicting no change", "least_change_taken_as_resolved": "17%"}}}, "atoms_in_the_cell": {"In": 14, "O": 59, "Sn": 13, "Zn": 12}, "density_g_per_cm3": 6.269, "youngs_modulus_gpa": 103.774, "mean_coordination": 5.282, "mean_bond_length_angstrom": 2.076, "formation_energy_ev_per_atom": -1.701, "static_dielectric_constant": 13.734, "refractive_index": 2.131, "bulk_modulus_gpa": 99.984, "shear_modulus_gpa": 39.101, "electronic_dielectric_constant": 4.268, "hse06_gap_between_levels_at_gamma_ev": 1.909, "failures": [], "structure_from_the_learned_potential": {"cubic_cell_side_angstrom": 10.89, "positions_angstrom": {"In": [[4.205, 1.854, 1.282], [7.83, 5.04, 8.205], [7.76, 5.132, 0.895], [9.091, 1.941, 0.43], [7.033, 10.575, 6.604], [7.196, 2.661, 3.345], [2.743, 2.331, 9.632], [10.706, 6.012, 6.611], [1.007, 10.444, 1.143], [5.422, 4.412, 6.273], [6.663, 10.553, 0.706], [1.97, 5.532, 4.272], [4.834, 5.624, 2.602], [9.216, 2.755, 6.34]], "O": [[4.025, 8.305, 4.491], [5.611, 5.259, 0.694], [6.02, 1.165, 7.61], [2.583, 3.661, 0.552], [3.161, 4.349, 8.644], [10.746, 8.841, 2.105], [10.879, 3.925, 6.417], [4.747, 6.308, 6.85], [6.924, 6.627, 9.347], [7.709, 0.736, 10.025], [7.643, 3.36, 10.745], [4.698, 7.802, 1.827], [9.114, 2.47, 4.246], [2.276, 1.181, 0.546], [0.993, 3.942, 3.445], [4.046, 6.464, 9.952], [3.58, 3.001, 6.287], [6.309, 9.743, 4.78], [7.279, 7.191, 1.114], [8.022, 4.636, 2.962], [8.685, 7.595, 3.224], [1.016, 0.216, 5.892], [7.707, 4.677, 6.051], [7.99, 1.109, 2.091], [5.263, 3.134, 2.564], [6.022, 6.269, 4.234], [5.525, 9.291, 10.284], [2.137, 8.833, 0.449], [7.529, 7.425, 6.063], [8.482, 9.477, 7.933], [10.453, 0.469, 10.745], [0.438, 0.932, 2.686], [4.912, 2.352, 10.246], [2.679, 9.974, 2.909], [8.382, 9.544, 0.432], [8.879, 0.685, 6.489], [9.686, 5.992, 0.712], [5.238, 0.178, 2.104], [1.205, 2.233, 8.345], [2.835, 1.949, 3.012], [1.909, 5.773, 6.454], [3.375, 0.403, 8.476], [10.338, 8.321, 10.244], [1.414, 6.316, 9.519], [8.456, 3.011, 8.258], [5.998, 2.726, 5.081], [5.952, 4.038, 8.344], [10.662, 8.109, 6.058], [3.885, 4.714, 4.298], [9.736, 9.97, 4.466], [1.459, 7.473, 3.772], [0.17, 10.073, 8.319], [2.806, 8.349, 8.224], [2.745, 6.013, 2.023], [9.493, 6.208, 8.229], [5.709, 9.01, 7.344], [3.942, 0.659, 4.996], [10.055, 5.92, 4.575], [10.335, 3.279, 1.358]], "Sn": [[5.625, 7.357, 10.867], [3.061, 6.355, 8.097], [4.11, 2.669, 4.337], [1.289, 2.705, 1.853], [10.248, 10.065, 6.439], [9.192, 7.898, 1.196], [5.563, 7.813, 5.652], [9.442, 10.048, 9.617], [10.457, 8.121, 4.026], [2.705, 8.042, 2.211], [4.592, 10.087, 3.767], [7.998, 6.1, 4.523], [6.742, 2.278, 9.112]], "Zn": [[1.749, 0.401, 4.156], [4.794, 4.526, 9.89], [9.502, 0.678, 3.433], [4.202, 1.228, 6.945], [1.795, 3.6, 7.103], [7.388, 7.905, 8.034], [1.387, 8.404, 9.56], [4.301, 9.549, 8.702], [2.423, 5.558, 0.114], [1.576, 0.446, 7.745], [9.976, 4.074, 3.332], [10.425, 6.281, 9.873]]}}, "structure_relaxed_by_dft": {"cubic_cell_side_angstrom": 10.893, "positions_angstrom": {"In": [[4.203, 1.828, 1.295], [7.846, 5.003, 8.235], [7.76, 5.145, 0.895], [9.101, 1.958, 0.415], [7.031, 10.554, 6.62], [7.192, 2.674, 3.344], [2.766, 2.336, 9.631], [10.709, 6.021, 6.624], [1.01, 10.451, 1.14], [5.413, 4.393, 6.312], [6.674, 10.562, 0.717], [1.967, 5.535, 4.28], [4.826, 5.637, 2.61], [9.211, 2.751, 6.324]], "O": [[4.007, 8.298, 4.515], [5.61, 5.264, 0.71], [6.023, 1.157, 7.604], [2.585, 3.669, 0.549], [3.193, 4.35, 8.643], [10.77, 8.826, 2.102], [10.865, 3.934, 6.435], [4.745, 6.301, 6.85], [6.917, 6.608, 9.352], [7.723, 0.727, 10.021], [7.663, 3.386, 10.716], [4.689, 7.812, 1.834], [9.114, 2.474, 4.232], [2.286, 1.179, 0.538], [0.992, 3.952, 3.437], [4.037, 6.478, 9.968], [3.573, 2.99, 6.291], [6.304, 9.73, 4.784], [7.282, 7.212, 1.107], [8.02, 4.645, 2.962], [8.693, 7.595, 3.229], [1.017, 0.222, 5.897], [7.705, 4.677, 6.064], [7.984, 1.131, 2.072], [5.257, 3.119, 2.566], [6.03, 6.295, 4.221], [5.533, 9.305, 10.293], [2.132, 8.831, 0.436], [7.543, 7.431, 6.06], [8.486, 9.476, 7.941], [10.464, 0.478, 10.742], [0.429, 0.942, 2.671], [4.93, 2.327, 10.263], [2.674, 9.98, 2.902], [8.403, 9.567, 0.458], [8.87, 0.677, 6.465], [9.692, 6.001, 0.719], [5.244, 0.162, 2.119], [1.213, 2.245, 8.359], [2.821, 1.95, 3.026], [1.909, 5.777, 6.462], [3.378, 0.4, 8.481], [10.331, 8.331, 10.242], [1.402, 6.31, 9.501], [8.463, 2.975, 8.25], [6.001, 2.732, 5.087], [5.959, 4.027, 8.367], [10.657, 8.117, 6.066], [3.883, 4.717, 4.303], [9.763, 9.981, 4.45], [1.465, 7.483, 3.785], [0.165, 10.086, 8.318], [2.807, 8.354, 8.216], [2.732, 6.016, 2.024], [9.467, 6.237, 8.225], [5.717, 8.989, 7.359], [3.951, 0.652, 4.991], [10.065, 5.924, 4.582], [10.346, 3.297, 1.337]], "Sn": [[5.624, 7.369, 10.869], [3.066, 6.358, 8.104], [4.112, 2.671, 4.338], [1.293, 2.713, 1.849], [10.249, 10.073, 6.436], [9.196, 7.908, 1.202], [5.564, 7.807, 5.659], [9.44, 10.061, 9.622], [10.465, 8.122, 4.029], [2.69, 8.046, 2.204], [4.586, 10.069, 3.77], [8.001, 6.1, 4.533], [6.739, 2.261, 9.114]], "Zn": [[1.741, 0.411, 4.158], [4.804, 4.525, 9.915], [9.499, 0.684, 3.417], [4.201, 1.202, 6.933], [1.789, 3.606, 7.099], [7.44, 7.866, 8.032], [1.379, 8.414, 9.545], [4.306, 9.551, 8.706], [2.415, 5.567, 0.111], [1.574, 0.451, 7.757], [9.977, 4.083, 3.309], [10.415, 6.298, 9.87]]}}, "run_times": ["r²SCAN response to a field in our DFT code, 4 runs (98 to 103 atoms): 31 to 34 s each on one H100."]}